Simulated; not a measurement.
{"formula": "La3Ga4Ge2", "space_group": "C2/m", "property": "orbital make-up of the electronic states", "method": {"name": "r²SCAN, with Löwdin's projections of the states", "program": "our DFT code", "known_error": "In our tests on 61 crystals, our DFT code and VASP agreed within 0.05 eV on a centre and 1 point on a share nine times in ten, but another choice of orbitals often changes a share by 10 to 60% of itself, and typically moves a centre by 0.1 eV, or by 0.3 for an early metal's d and 0.7 for a metal's p."}, "notes": ["Our DFT code projects the states on free atoms' orbitals, made orthogonal by Löwdin's method, and our own script averages over energy, so counts and shares are approximate.", "A shell's centre is the mean energy of the middle 80% of its filled states, over all its element's atoms, and its marks are the means around their 10% and 90% points. Its count includes its share of the bonds, so a formally empty shell has one too.", "Energies are from the Fermi level, and states are counted down to −12 eV, or −17 for La 5d, Ga 4s, Ga 4p, Ge 4s and Ge 4p. A shell may have gaps between its marks, so its centre is a mean and needn't be a level. Weight in a distant band can pull a mark far out, and the centre too.", "Densities of states are of both spins, and are converged to about 5%, except beside narrow peaks and in dips. Those at the Fermi level are averaged over about 0.1 eV, so beside a steep edge they take in its tail.", "The rest of the states lies in shells that aren't named, such as most elements' outer s, or in no orbital, as between the atoms. Most metals' empty p shells aren't projected on, so their neighbours' counts and shares take in part of that weight.", "The d shell of La is wide enough to take in part of the neighbours' states, so its weight in the filled states and at the Fermi level can be too high.", "The f shell of La is empty in the free atom, so its count is mixed in from other states, and its weight in the filled states and at the Fermi level depends much on the projection."], "structure": {"cell": {"a": 11.658, "b": 4.246, "c": 8.635, "beta": 97.41}, "sites": [["La", "2a", 0, 0, 0], ["La", "4i", 0.3325, 0, 0.3332], ["Ga", "4i", 0.0348, 0, 0.3711], ["Ga", "4i", 0.2884, 0, 0.9583], ["Ge", "4i", 0.3756, 0, 0.7095]], "relaxed_in": "r²SCAN", "starting_structure": "a calculated one from the Alexandria database"}, "values": {"filled_shells": {"La 5d": {"electrons_per_atom": 2.1, "centre_eV": -1.97, "lower_mark_eV": -7.2, "upper_mark_eV": -0.3}, "La 4f": {"electrons_per_atom": 0.1, "centre_eV": -1.68, "lower_mark_eV": -5.3, "upper_mark_eV": -0.2}, "Ga 4s": {"electrons_per_atom": 1.0, "centre_eV": -6.94, "lower_mark_eV": -9.8, "upper_mark_eV": -3.4}, "Ga 4p": {"electrons_per_atom": 2.1, "centre_eV": -2.82, "lower_mark_eV": -7.9, "upper_mark_eV": -0.8}, "Ge 4s": {"electrons_per_atom": 1.2, "centre_eV": -9.02, "lower_mark_eV": -10.2, "upper_mark_eV": -5.0}, "Ge 4p": {"electrons_per_atom": 2.8, "centre_eV": -2.96, "lower_mark_eV": -6.6, "upper_mark_eV": -1.3}}, "states_at_the_fermi_level_per_eV_per_atom": 0.32, "mean_states_per_eV_per_atom_in_ranges_from_the_fermi_level": {"−1.5 to 0 eV": 0.52, "−0.3 to 0 eV": 0.39, "0 to 0.3 eV": 0.25, "0 to 1.5 eV": 0.48}, "shares_at_the_fermi_level_percent": {"La 5d": 61, "Ga 4p": 20, "La 4f": 7, "Ge 4p": 7, "Ga 4s": 2, "Ge 4s": 1, "the rest": 3}, "states_at_the_fermi_level_per_eV_per_atom_of_its_element": {"La 5d": 0.59, "La 4f": 0.066, "Ga 4s": 0.013, "Ga 4p": 0.15, "Ge 4s": 0.011, "Ge 4p": 0.096}}, "ground_state": {"method": "r²SCAN", "program": "our DFT code", "energy_above_hull_meV_per_atom": 0, "magnetic_order": "none"}, "notes_on_the_results": {"notes": ["Within 1.5 eV of the Fermi level the density of states, per eV and atom and averaged over about 0.1 eV, is highest (0.82) at +1.30 eV. Within 1.5 eV of the Fermi level it is lowest (0.17) at +0.35 eV."]}, "run_times": {"this_property": ["Our DFT code, r²SCAN single point with density of states (9 atoms, 324 k-points, 2,312-point k-mesh for the density of states): 50 s on 16 vCPUs (AMD EPYC)."]}}